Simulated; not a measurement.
{"formula": "K2BaSbH", "space_group": "P4/mmm", "property": "spin–orbit splittings at the band edges", "method": {"name": "r²SCAN with spin–orbit coupling", "program": "dft", "known_error": "In our tests on 11 semiconductors with no atom heavier than tellurium, r²SCAN's split-off energies were typically 5% under the measured ones (in Carrier and Wei, arXiv:cond-mat/0403409), while its gaps are usually too narrow, and its spin splittings have had only one test against measurement (Sakano et al., arXiv:1205.3005)."}, "notes": ["The bands, and so the gap, were made self-consistent with spin–orbit coupling, with no atom moved.", "The crystal has an inversion, which with time reversal keeps every level twofold, so no band's spins are split.", "The remaining notes are on the crystal's structure and ground state.", "Without spin–orbit coupling, a narrow gap in r²SCAN+rVV10 of a compound of Sb, Te, Hg or Tl can be too wide as well as too narrow.", "With spin–orbit coupling a gap in r²SCAN+rVV10 is usually too narrow, so it needn't be nearer the real one than the gap without."], "values": {"r²SCAN_gap_without_the_coupling_eV": 0.88, "r²SCAN_gap_with_the_coupling_eV": 0.67, "valence_top_at": "Γ", "conduction_bottom_at": "A", "valence_spin_splitting_meV": 0, "valence_spin_splitting_coefficient_α_eV_Å": 0, "conduction_spin_splitting_meV": 0, "conduction_spin_splitting_coefficient_α_eV_Å": 0}, "structure": {"cell": {"a": 5.197, "c": 5.674}, "sites": [["K", "2e", 0, 0.5, 0.5], ["Ba", "1a", 0, 0, 0], ["Sb", "1c", 0.5, 0.5, 0], ["H", "1b", 0, 0, 0.5]], "relaxed_in": "r²SCAN+rVV10", "starting_structure": "a calculated one from the Alexandria database"}, "ground_state": {"method": "r²SCAN+rVV10", "program": "dft", "energy_above_hull_meV_per_atom": 12, "magnetic_order": "none"}, "notes_on_the_results": {"notes": ["Without the coupling, neither edge is a threefold level that lies clear of the other bands, so no split-off energy is given."]}, "run_times": {"this_property": ["r²SCAN single point, 2 runs (5 atoms): 7 s (54 k-points) and 14 s (250 k-points) on 4 vCPUs (Intel Xeon).", "r²SCAN single point with band energies, 2 runs (5 atoms, 150 k-points): 15 s (bands at 98 k-points) and 15 s (bands at 30 k-points) on 4 vCPUs (Intel Xeon).", "r²SCAN+SOC single point with band energies (5 atoms, 96 k-points, with a search for the band edges over many further k-points): 10 s on 16 vCPUs (Intel Xeon).", "Together these used 6.1 vCPU-minutes."]}}